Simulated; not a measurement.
{"formula": "ZrB2", "space_group": "P6/mmm", "property": "Bader charges", "method": {"name": "r²SCAN, with Bader's analysis of the density", "program": "our DFT code", "known_error": "In our tests on over 100 crystals, our DFT code's and VASP's mean charges of an element differed by 0.01 e in the median, and by about 0.3 e at most, in perchlorates, where our DFT code's match a calculation with all the electrons."}, "notes": ["A Bader charge is not an oxidation state: in a salt it's usually smaller, and in an alloy it also counts how the atoms share the space.", "Our own script averages the atoms' charges, and gives any maximum of the density on a bond between two like atoms of a non-metal or metalloid to those atoms.", "Electrons between the atoms, as in an electride, count as an atom's unless the density has a maximum there."], "values": {"mean_charges_e": {"Zr": 1.64, "B": -0.82}, "mean_basin_volumes_Å3": {"Zr": 11.9, "B": 9.5}}, "structure": {"cell": {"a": 3.168, "c": 3.551}, "sites": [["Zr", "1a", 0, 0, 0], ["B", "2d", "1/3", "2/3", 0.5]], "relaxed_in": "r²SCAN", "starting_structure": "a measured one from the Crystallography Open Database"}, "ground_state": {"method": "r²SCAN", "program": "our DFT code", "energy_above_hull_meV_per_atom": 0, "magnetic_order": "none"}, "run_times": {"this_property": ["Our DFT code, r²SCAN single point with Bader charges (3 atoms, 8,379 k-points): 7 s on 4 vCPUs (Intel Xeon)."]}}